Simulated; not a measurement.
{"formula": "Y3Cu2Sn4", "space_group": "C2/m", "property": "relaxed structure and formation energy", "method": {"name": "r²SCAN", "program": "dft", "known_error": "On alloys and other crystals with few anions or none in our tests, it missed measured formation enthalpies by 0.05 eV per atom and volumes by 1.5% on average. Its competing phases and elements may have used any of our builds. Put on one zero, their energies agreed within 0.13 meV per atom in nine of ten, but about one magnetic run in fifty ended in another state."}, "notes": ["A learned potential took the relaxation's first steps, and DFT finished it. No distortion of lower symmetry was looked for, except any that an order of spins or orbitals brings, so the crystal may be unstable against one.", "The values with spin–orbit coupling rest on a further run, with no atom moved. All the others leave it out.", "The hull is built from a list of measured and predicted phases of these elements, in the same method. Most of those were relaxed by a learned potential and then loosely by DFT, which in a few left the potential's cell as it was.", "In our tests the cohesive energies of 22 transition metals missed by 0.4 eV per atom on average, and a compound carries its elements' errors in proportion.", "The states at the Fermi level are averaged over about 0.1 eV.", "A label such as Y1 counts that element's sites, in the structure's order.", "The formation energy is relative to hcp Y (ferromagnetic in r²SCAN, unlike the real metal; the moments lower that metal by about 40 meV per Y atom), fcc Cu and grey Sn.", "Our list of phases has no other structure of this formula, so none was compared.", "r²SCAN puts grey tin, the reference for Sn, about 0.1 eV per atom too far below white tin, the metal (against the real difference in Mehl et al., arXiv:2010.07168). So a metal's formation energy can be about 0.1 eV too high for each Sn atom, as our fit to measured intermetallics also finds, with a wide scatter. That changes its energy above the hull only where elemental Sn is a competing phase."], "structure": {"cell": {"a": 11.429, "b": 4.405, "c": 8.588, "beta": 105.34}, "sites": [["Y", "2a", 0, 0, 0], ["Y", "4i", 0.3717, 0, 0.3089], ["Cu", "4i", 0.2937, 0, 0.6059], ["Sn", "4i", 0.0797, 0, 0.3838], ["Sn", "4i", 0.2967, 0, 0.915]], "relaxed_in": "r²SCAN", "before_relaxation": {"source": "a calculated one from the Alexandria database", "space_group": "C2/m", "cell": {"a": 11.454, "b": 4.446, "c": 8.636, "beta": 105.61}, "sites": [["Y", "2a", 0, 0, 0], ["Y", "4i", 0.3717, 0, 0.3085], ["Cu", "4i", 0.2943, 0, 0.6063], ["Sn", "4i", 0.0782, 0, 0.3821], ["Sn", "4i", 0.2972, 0, 0.9154]]}}, "values": {"formation_energy_eV_per_atom": -0.624, "energy_above_hull_meV_per_atom": 43, "cohesive_energy_eV_per_atom": 4.31, "band_gap_eV": 0.0, "states_at_fermi_level_per_eV_per_atom": 0.28, "unenhanced_sommerfeld_coefficient_mJ_per_K2_per_mol_of_atoms": 0.66, "density_g_per_cm3": 6.92, "volume_Å3_per_atom": 23.16, "magnetic_order": "none", "formation_energy_with_spin_orbit_eV_per_atom": -0.625, "band_gap_with_spin_orbit_eV": 0.0, "states_at_fermi_level_with_spin_orbit_per_eV_per_atom": 0.28, "dimensions_of_bonding": 3, "is_polar": false, "nearest_neighbours_Å": {"Cu–Sn": 2.62, "Y–Cu": 2.92, "Y–Sn": 3.14}, "neighbours": {"Y1": "8 Sn (4 at 3.14, 2 at 3.18 and 2 at 3.65 Å)", "Y2": "4 Cu (1 at 2.92, 2 at 3.11 and 1 at 3.70 Å), 8 Sn at 3.18 to 3.56 Å and 1 Y at 3.78 Å", "Cu": "4 Sn (2 at 2.62, 1 at 2.65 and 1 at 2.67 Å), 2 Cu at 2.86 Å and 4 Y (1 at 2.92, 2 at 3.11 and 1 at 3.70 Å)", "Sn1": "3 Cu (2 at 2.62 and 1 at 2.67 Å), 1 Sn at 3.04 Å and 5 Y (3 at 3.18 and 2 at 3.37 Å) [1 more Y at 3.56 Å]", "Sn2": "1 Cu at 2.65 Å, 2 Sn at 2.99 Å and 6 Y at 3.14 to 3.65 Å"}, "lowest_mixture_of_other_formulas": [{"formula": "YCuSn", "space_group": "F-43m", "share_of_atoms": 0.667, "formation_energy_eV_per_atom": -0.681, "structure_is_from": "our own calculations"}, {"formula": "YSn2", "space_group": "Cmcm", "share_of_atoms": 0.333, "formation_energy_eV_per_atom": -0.639, "structure_is_from": "the Materials Project"}], "energy_above_that_mixture_meV_per_atom": 43}, "notes_on_the_results": {"notes": ["No lower state came from starting with parallel spins."]}, "run_times": {"relaxation_and_ground_state": ["The learned potential PET-MAD, first guess at the structure, which DFT may not use (9 atoms): 12 s on 4 vCPUs (AMD EPYC).", "r²SCAN single point, 2 runs (9 atoms): 13 s (180 k-points, light settings) and 17 s (48 k-points, spin-polarised) on 4 vCPUs (AMD EPYC).", "r²SCAN single point, 3 runs (9 atoms): from 8 s (180 k-points, spin-polarised, light settings) to 13 s (480 k-points) on 16 vCPUs (AMD EPYC), summing to 30 s.", "r²SCAN relaxation (9 atoms, 200 k-points, 6 steps): 15 s on 16 vCPUs (AMD EPYC).", "r²SCAN single point with band energies (9 atoms, 240 k-points, bands at 314 k-points): 13 s on 16 vCPUs (AMD EPYC).", "r²SCAN single point with density of states (9 atoms, 108 k-points, 864-point k-mesh for the density of states): 15 s on 16 vCPUs (AMD EPYC).", "r²SCAN+SOC single point with density of states (9 atoms, 108 k-points, 864-point k-mesh for the density of states): 42 s on 16 vCPUs (AMD EPYC).", "Together these used 33 vCPU-minutes."]}}